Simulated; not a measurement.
{"formula": "CaTh3N4", "space_group": "Pm-3m", "property": "band gap", "method": {"name": "HSE06, without phonons or spin–orbit coupling, but for the values that name the coupling", "program": "dft", "known_error": "In our tests HSE06 closed several narrow gaps, of up to 0.3 eV, and an optical one of 0.75 eV. A zero can also be false where the real crystal has a lower symmetry."}, "notes": ["The calculation keeps the crystal's symmetry, so it could miss a gap that needs orbitals or charges to order, or atoms to pair."], "values": {"band_gap_eV": 0.0, "band_gap_with_spin_orbit_eV": 0.0}, "structure": {"cell": {"a": 5.123}, "sites": [["Ca", "1a", 0, 0, 0], ["Th", "3c", 0, 0.5, 0.5], ["N", "1b", 0.5, 0.5, 0.5], ["N", "3d", 0.5, 0, 0]], "relaxed_in": "r²SCAN", "starting_structure": "a calculated one from the Alexandria database"}, "ground_state": {"method": "r²SCAN", "program": "dft", "energy_above_hull_meV_per_atom": 16, "band_gap_eV": 0.0, "band_gap_with_spin_orbit_eV": 0.0, "magnetic_order": "none"}, "notes_on_the_results": {"notes": ["When HSE06 is made self-consistent with spin–orbit coupling, there is still no gap."]}, "run_times": {"this_property": ["HSE06 single point with band energies (8 atoms, 108 k-points, bands at 4 k-points): 22 s on 16 vCPUs (Intel Xeon).", "r²SCAN+SOC single point with band energies (8 atoms, 256 k-points, with a search for the band edges over many further k-points): 18 s on 16 vCPUs (Intel Xeon).", "HSE06+SOC single point with band energies (8 atoms, 108 k-points, bands at 2 k-points): 3.3 min on 16 vCPUs (Intel Xeon).", "Together these used 63 vCPU-minutes."]}}